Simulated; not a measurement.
{"film": "amorphous In–Ga–Zn oxide (In:Ga:Zn = 2:3:1)", "defect": "an oxygen vacancy", "method": "Plane-wave PAW DFT in VASP 6.6.1, with the potentials In_d, Ga_d_GW, Zn, O and H, at 450 eV, in a periodic amorphous cell of about 72 metal atoms, made self-consistent at the one k-point (¼, ¼, ¼). Each run begins with a rough one in PBEsol, which in a charged cell gives a BRMIX warning, as it starts from neutral atoms. Every run is a single point at a structure that r²SCAN relaxed in our DFT code, in a cell that a learned potential had quenched. A defect's structure is a minimum from a search about one site. It needn't be the lowest there, nor its charge the stable one. The cell has one defect for about 100 O, and a uniform background cancels any charge. Its O are matched to the perfect film's by the least movement, which also names any vacant site, and a distance from the defect is from the nearest of that site and its H. r²SCAN and LAK are meta-GGAs, and HSE06 is a screened hybrid. A quadrupole coupling, as NMR sees it, is C_Q = eQV_zz/h, where V_zz is the largest principal value in size of the electric field gradient at the nucleus, with the atoms at rest and no spin. η is that tensor's asymmetry, from 0 to 1, and near 1 the sign of C_Q means little. Q is 2.85783 for ²H, −25.58 for ¹⁷O, 772 for ¹¹⁵In, 107 for ⁷¹Ga and 122 for ⁶⁷Zn, in mb (Pyykkö, Mol. Phys. 116, 1328, 2018), the last good to 8%. The cores are frozen, so their polarisation is left out. The atoms described are any H, any hydroxyl's O, the nearest metal to any H on metal and, where electrons are trapped, the nearby metal or pair of metals whose spheres gain most s electrons in r²SCAN. Beside an H, those must also match the metals that hold the electrons in our DFT code. If that leaves no O or no metal, the most changed one is added, which is that within 4 Å whose 1s level the defect moves most, up or down. In, Ga and Zn count as bonded to O within 2.65, 2.35 and 2.5 Å, and to H within 2.45, 2.2 and 2.25, and H to O within 1.3.", "film's_making": "The film is modelled by 8 cubic, periodic and stoichiometric cells of 174 atoms, with no surface and no hydrogen of their own. A learned potential cooled each from a melt, at 10 K/ps from 1,900 to 700 K, at no pressure. r²SCAN relaxed the cells to zero pressure, though a cube keeps a shear stress of about 1 GPa, and aged them: it put a vacancy (neutral, and +2) or a proton at each O, or a hydride beside each metal atom, relaxed, undid that and relaxed again, and kept any form that was over 0.04 eV lower with no O–O or metal–metal bond. A wider search can still find lower ones. A sputtered or ALD film isn't made so, and its structure may differ.", "known_errors": "Against PySCF's r²SCAN with all electrons in 11 small molecules, the gradients at In, Ga and Zn were on average 10 to 12% too small with the usual potentials, and 2 to 4% with semicore ones, which free the next s and p shells. With either they were about 4% too small at O, and 3% too large at H. In four cells of amorphous InGaZnO₄, semicore potentials raised In's by 10%, Ga's by 9% and Zn's by 4%. No value here is corrected for that. In five defects' cells with the usual potentials, a cutoff of 600 eV or four k-points moved an element's in r²SCAN by under 1% on average. No larger cell was tried, and no second code has repeated a film.", "lab_check": "Against seven measured couplings of Zn, Ga and O in crystalline oxides and hydroxides, r²SCAN's median miss was 20%, which misses our bar of 15%, LAK's 20% and HSE06's 18%. r²SCAN's were 20 to 26% too small at three Ga, 43% at the one Zn, and up to 17% too large at three O. With semicore potentials, which we tried afterwards, its median miss was 18%. We found none at In or H, or in a film.", "series": "Quadrupole couplings: oxygen vacancies in amorphous In–Ga–Zn oxide (In:Ga:Zn = 2:3:1)", "cell": {"name": "cell 6, site 116", "atoms_with_no_defect": "In24 Ga36 Zn12 O102", "side_Å": 13.13, "film's_density_g/cm³": 5.81}, "charge": "0", "metals_about_the_vacant_site_in_the_perfect_film": "Ga2Zn", "atoms_within_4_Å_of_the_defect_or_described_below,_by_their_numbers_in_this_cell,_xyz_in_Å": "the vacant site: 0.00 0.00 0.00; Ga 43: -0.82 -1.27 0.41; Ga 52: 1.25 -0.82 -0.82; Zn 63: -0.45 2.57 0.61; O 77: -2.57 -0.66 0.66; O 167: -0.13 -2.13 1.93; O 102: 2.43 0.48 -1.49; O 90: 0.07 2.81 -1.25; O 126: 2.59 -1.67 0.43; O 166: -1.63 -2.78 -0.35; O 154: 1.20 -2.53 -1.64; O 95: 0.65 2.29 2.21; O 87: -2.14 2.08 1.52; Ga 30: 1.73 -2.21 1.96; Zn 62: 2.05 2.36 -1.48; O 98: 3.23 0.72 1.60; Ga 48: -3.48 0.74 1.39; Zn 67: -0.96 1.75 3.26; O 156: -3.03 -1.02 -2.12; In 18: 1.93 0.98 3.23; Ga 41: -3.38 -1.91 -0.55", "nuclei": [{"nucleus": "¹⁷O of atom 154", "is": "the most changed O within 4 Å", "neighbours_(and_how_many_O_each_metal_has)": "Ga at 1.90 Å (3 O), In at 2.15 Å (6 O), In at 2.20 Å (5 O)", "from_the_defect_Å": 3.25, "in_the_perfect_film": "Ga at 1.84 Å (4 O), In at 2.20 Å (6 O), In at 2.21 Å (5 O)", "moved_from_there_Å": 0.15, "in_the_perfect_film_in_r²SCAN": {"C_Q_MHz": 5.59, "η": 0.58}, "C_Q_MHz": {"r²SCAN": 4.9, "LAK": 4.58, "HSE06": 5.13}, "η": {"r²SCAN": 0.41, "LAK": 0.43, "HSE06": 0.4}}, {"nucleus": "⁷¹Ga of atom 52", "is": "a metal with a share of the trapped electrons", "neighbours": "O at 1.88, 1.90 and 2.02 Å; nearest metal Ga at 2.44 Å", "from_the_defect_Å": 1.7, "in_the_perfect_film": "O at 1.82, 1.83, 1.84 and 1.97 Å; nearest metal In at 2.95 Å", "moved_from_there_Å": 0.21, "s_electrons_gained_in_r²SCAN": 0.09, "in_the_perfect_film_in_r²SCAN": {"C_Q_MHz": 26.3, "η": 0.33}, "C_Q_MHz": {"r²SCAN": 28.6, "LAK": 29.3, "HSE06": 29.9}, "η": {"r²SCAN": 0.43, "LAK": 0.47, "HSE06": 0.45}}, {"nucleus": "⁷¹Ga of atom 43", "is": "a metal with a share of the trapped electrons", "neighbours": "O at 1.87, 1.87 and 1.88 Å; nearest metal Ga at 2.44 Å", "from_the_defect_Å": 1.56, "in_the_perfect_film": "O at 1.82, 1.83, 1.83 and 1.84 Å; nearest metal Ga at 2.76 Å", "moved_from_there_Å": 0.33, "s_electrons_gained_in_r²SCAN": 0.07, "in_the_perfect_film_in_r²SCAN": {"C_Q_MHz": 18.8, "η": 0.33}, "C_Q_MHz": {"r²SCAN": -18.8, "LAK": -19.8, "HSE06": -20.1}, "η": {"r²SCAN": 0.58, "LAK": 0.55, "HSE06": 0.56}}], "other_atoms_within_4_Å": {"columns": "the atom (and its neighbours), its distance from the defect in Å, C_Q in MHz in the perfect film in r²SCAN, the same here in r²SCAN, LAK and HSE06, and η here in r²SCAN", "rows": ["Zn 63 (4 O) 2.68 -19.1 21.8 22.3 -22.4 0.97", "O 77 (Ga3) 2.73 5.10 5.46 5.01 5.68 0.44", "O 167 (InGa2) 2.88 3.74 3.60 3.38 3.76 0.28", "O 102 (Ga2Zn) 2.89 5.84 6.05 5.58 6.25 0.69", "O 90 (InGaZn2) 3.07 1.69 1.80 1.74 1.87 0.59", "O 126 (In2Ga2) 3.11 3.87 3.71 3.55 3.81 0.67", "O 166 (InGa2) 3.24 4.58 4.14 3.79 4.36 0.62", "O 95 (In2Zn2) 3.25 -2.24 -2.54 -2.35 -2.64 0.86", "O 87 (GaZn3) 3.35 2.67 -2.54 -2.30 -2.67 0.97", "Ga 30 (4 O) 3.42 11.9 10.0 10.1 10.3 0.51", "Zn 62 (4 O) 3.45 12.9 12.7 13.0 13.0 0.97", "O 98 (In2Ga) 3.67 4.98 5.09 4.72 5.33 0.33", "Ga 48 (4 O) 3.82 8.8 12.4 12.3 12.6 0.22", "Zn 67 (4 O) 3.82 32.3 34.2 34.8 34.8 0.57", "O 156 (GaZn2) 3.84 4.67 4.48 4.17 4.63 0.49", "In 18 (5 O) 3.89 117 113 112 118 0.96", "Ga 41 (5 O) 3.92 -10.7 -9.3 -9.4 -9.6 0.44"]}, "run_times": ["r²SCAN ground state, with core levels and field gradients, in VASP, 2 runs (173 to 174 atoms): 614 to 623 s each on 16 vCPUs (Intel Xeon).", "LAK ground state, with core levels and field gradients, in VASP (173 atoms): 1,056 s on 16 vCPUs (AMD EPYC).", "HSE06 ground state, with core levels and field gradients, in VASP (173 atoms): 4,418 s on 16 vCPUs (AMD EPYC)."]}